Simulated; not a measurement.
{"material": "amorphous SiO₂/largely crystalline HfO₂ with an oxide layer of 50% Ce and 50% Ga", "family": "dipole layers between amorphous silica and largely crystalline hafnia", "design": {"dopant": "Ce", "codopant": "Ga", "share": 50}, "added_cations_1e14_per_cm2": {"Ce": 3.63, "Ga": 3.63}, "method": "Learned potentials made this structure. NEP89 quenched the two films, and PET-MAD relaxed them, and then, with every mass set to 25 u, melted the middle of the stack at 5000 K, held it at 3200 K for 4.5 ps, cooled it to 1400 K in 9 ps and then to 100 K, and relaxed it. r²SCAN at 500 eV (PAW, Γ point, dipole correction) then relaxed it for up to 12 steps, towards 0.12 eV/Å. Atoms tagged 0 stayed where the potentials put them, and those tagged 2 moved as one body. The undoped stacks' and crystalline oxides' values were calculated beforehand in the DFT code, with the same PAW files. A threshold shift is the vacuum step of a blank, which is the same stack with a layer of HfO₂, less this stack's.", "check_against_measurements": "This method missed its check: for six elements, differences between mean shifts were 0.32 V off, where 0.25 was allowed and predicting no change gives 0.44. That supports a large change's direction, and not its size. The other quantities are unchecked. No measured shift was compared for Ce. No measured shift was compared for Ga.", "limits": "There is no silicon channel, gate metal or fixed charge, and the layer was put at the interface by hand. The potentials have no explicit long-range electrostatics. PET-MAD's energies favour large dipoles more than r²SCAN's do, so it probably exaggerates differences between layers. The slab's free faces can set its gap. The melt's height is fixed by an assumed volume for each oxide, which the added thickness mostly repeats.", "note": "This is one small glass. Its step scatters from glass to glass by 0.6 to 1.2 V, depending on the layer, so only the mean of many is a prediction. A state's shares are as the DFT code divides it among the atoms, and another division would give other shares.", "zero_of_the_shifts": "The blank only adds HfO₂ to HfO₂, which should shift nothing, yet its vacuum step lies 0.26 ± 0.05 V from that of the stack with no layer, for an unknown cause. So the zero of these shifts is unsure by about that much, and those from the blank were mostly more negative than the measured ones. This layer's mean shift is negative from the blank and positive from the stack with no layer, so the calculation doesn't show which way it moves a threshold.", "threshold_shift_of_all_cells_V": {"mean": -0.253, "standard_error": 0.059, "cells": 126, "mean_from_the_stack_with_no_layer": 0.024}, "r2SCAN": {"vacuum_step_hafnia_less_silica_eV": -1.08, "slab_gap_eV": 1.587, "highest_filled_state_shares": {"Si": 0.0, "O": 0.95, "Hf": 0.04, "Ga": 0.0, "Ce": 0.0}, "lowest_empty_state_shares": {"Si": 0.0, "O": 0.03, "Hf": 0.0, "Ga": 0.0, "Ce": 0.97}, "threshold_shift_V": -0.325, "largest_force_left_eV_per_angstrom": 0.09, "dopants": {"Ce": {"effective_coordination_number": 4.62, "oxygen_bond_angstrom": 2.216, "share_of_its_oxygens_on_Si": 0.41, "share_of_its_oxygens_on_Hf": 0.41}, "Ga": {"effective_coordination_number": 4.21, "oxygen_bond_angstrom": 1.884, "share_of_its_oxygens_on_Si": 0.38, "share_of_its_oxygens_on_Hf": 0.44}}, "Si_O_Si_bridges": 42, "oxygens_on_one_Si": 12, "O_O_bonds": 0}, "structure_from_the_learned_potentials": {"cell_angstrom": [10.5, 10.5, 29.0], "elements": "Si O Si O O Si Si O Si O O O O Si O Si O O O O Si O Si O O Si Si Si O O O O Si O O Si O O O Si O O O Si O Si O O O O O O O Si Si O O O O O O O Si Si Si O Si O O Si O O O Hf O O O Hf Hf O Hf O O O O O O O O O O Hf O O O Hf O O O Hf O O O O O Hf O O O Hf O Hf O Hf Hf O Hf O O O O O Hf Hf O Hf Hf O O O Hf O Hf Hf O O Hf O O O Hf O Hf Hf O O O Ga Ga Ga Ce O O O O O Ga O O Ce Ce O O O Ce O", "tags": "0000110001101111111110100001111010101101010011010100110011100000000011001221112122121221222111111121221122212212212212111222111122122112212221111111111111111111111111", "positions_angstrom": [[4.75, 7.036, 8.654], [2.42, 5.132, 5.908], [0.911, 1.338, 6.173], [9.968, 1.146, 5.404], [9.678, 0.775, 9.917], [7.544, 5.862, 9.327], [4.015, 5.354, 6.286], [6.361, 6.863, 8.864], [9.177, 10.267, 5.837], [2.338, 8.601, 9.223], [4.766, 6.7, 14.702], [8.077, 5.046, 8.007], [0.569, 4.899, 12.643], [4.192, 1.356, 11.102], [2.669, 4.79, 10.374], [8.291, 0.367, 10.717], [2.002, 7.187, 11.565], [8.6, 1.104, 12.129], [4.532, 1.096, 9.518], [0.916, 6.163, 9.024], [1.36, 4.62, 9.407], [4.184, 5.686, 7.895], [5.53, 0.46, 13.524], [8.884, 2.545, 8.119], [4.571, 6.675, 5.498], [6.017, 2.934, 6.261], [1.333, 4.062, 6.502], [4.937, 7.014, 13.139], [2.671, 0.837, 11.312], [6.143, 4.425, 13.067], [5.176, 0.289, 11.894], [9.097, 10.41, 7.477], [10.014, 6.034, 13.15], [2.568, 8.235, 5.517], [4.458, 2.826, 11.724], [8.727, 3.839, 7.146], [9.234, 2.487, 14.18], [7.089, 0.94, 9.76], [7.56, 3.459, 6.056], [9.268, 7.993, 10.855], [10.188, 4.301, 6.509], [7.089, 4.982, 10.639], [1.618, 2.688, 5.667], [0.97, 7.788, 8.87], [0.006, 8.524, 9.961], [7.096, 5.394, 12.235], [4.386, 8.223, 7.594], [8.688, 6.8, 9.951], [6.209, 0.022, 7.513], [4.255, 8.395, 12.666], [0.701, 8.116, 7.335], [10.209, 9.089, 5.317], [0.296, 3.696, 10.198], [5.1, 3.234, 13.193], [6.171, 10.5, 5.883], [0.667, 1.459, 7.773], [2.057, 1.196, 16.156], [9.26, 4.348, 16.495], [4.151, 7.03, 10.167], [5.818, 1.536, 5.422], [7.659, 10.104, 5.307], [1.819, 3.884, 8.023], [4.148, 8.184, 5.971], [5.887, 1.155, 8.623], [1.2, 8.951, 6.031], [4.926, 4.071, 5.869], [9.696, 1.158, 8.363], [5.078, 9.391, 5.382], [9.787, 7.435, 12.294], [3.129, 6.114, 11.142], [1.77, 10.483, 6.043], [5.759, 2.565, 7.832], [3.519, 9.506, 18.006], [4.23, 2.493, 23.269], [0.229, 9.497, 21.68], [6.609, 4.249, 19.97], [6.532, 0.777, 20.095], [5.032, 9.461, 19.53], [6.896, 7.743, 22.166], [6.559, 7.722, 20.022], [4.232, 5.992, 23.267], [3.086, 0.744, 23.69], [8.911, 9.664, 18.063], [5.529, 7.742, 23.638], [0.858, 6.121, 17.859], [0.232, 5.995, 21.68], [5.48, 9.496, 21.682], [6.471, 6.029, 17.956], [0.277, 4.243, 23.635], [8.006, 2.493, 21.877], [8.008, 5.994, 21.875], [2.485, 4.19, 18.257], [8.831, 6.002, 18.303], [9.006, 2.262, 17.949], [4.046, 4.287, 19.722], [5.186, 5.971, 19.475], [9.225, 0.719, 19.963], [1.333, 0.663, 19.912], [8.336, 4.243, 23.688], [10.362, 6.018, 19.628], [5.477, 2.494, 21.682], [3.088, 7.744, 23.689], [1.089, 2.504, 18.093], [1.319, 7.77, 19.922], [0.226, 2.492, 21.677], [9.481, 2.492, 23.265], [3.085, 4.244, 23.693], [3.969, 5.788, 12.487], [5.527, 4.242, 23.638], [9.484, 9.492, 23.268], [6.513, 2.464, 18.044], [9.481, 5.992, 23.265], [0.28, 0.744, 23.637], [7.902, 4.164, 18.244], [1.645, 4.244, 22.164], [2.758, 9.494, 21.878], [2.544, 0.798, 18.145], [5.48, 5.993, 21.681], [0.92, 9.437, 17.747], [0.043, 6.299, 14.66], [1.326, 4.338, 19.976], [8.338, 0.745, 23.692], [4.232, 9.494, 23.267], [6.895, 0.743, 22.167], [9.091, 7.724, 16.503], [10.406, 9.51, 19.595], [7.772, 7.76, 18.349], [6.443, 9.533, 18.097], [2.755, 2.494, 21.879], [2.759, 5.992, 21.878], [5.123, 2.539, 19.536], [5.528, 0.745, 23.639], [1.644, 0.743, 22.163], [2.482, 7.724, 18.091], [4.033, 7.66, 19.587], [8.007, 9.494, 21.884], [1.646, 7.743, 22.164], [4.056, 0.766, 19.693], [8.338, 7.741, 23.692], [0.279, 7.745, 23.636], [6.894, 4.243, 22.164], [9.286, 4.132, 19.754], [7.689, 0.751, 18.516], [10.339, 2.412, 19.628], [8.568, 5.273, 12.898], [3.919, 3.406, 14.305], [1.358, 2.244, 13.77], [8.354, 0.812, 14.001], [9.956, 9.344, 16.491], [9.957, 6.068, 16.43], [0.078, 2.531, 15.907], [6.435, 6.866, 12.483], [8.246, 9.257, 10.964], [1.863, 4.194, 16.217], [9.256, 7.835, 19.815], [6.87, 10.211, 14.041], [2.967, 1.786, 14.665], [9.572, 0.239, 15.398], [3.656, 2.533, 17.999], [0.065, 2.861, 12.227], [2.852, 5.819, 15.199], [4.11, 0.41, 14.287], [6.069, 2.011, 13.642], [3.536, 5.904, 17.774], [2.869, 9.118, 11.201], [2.287, 7.538, 16.061]]}, "structure_after_r2SCAN": {"cell_angstrom": [10.5, 10.5, 29.0], "elements": "Si O Si O O Si Si O Si O O O O Si O Si O O O O Si O Si O O Si Si Si O O O O Si O O Si O O O Si O O O Si O Si O O O O O O O Si Si O O O O O O O Si Si Si O Si O O Si O O O Hf O O O Hf Hf O Hf O O O O O O O O O O Hf O O O Hf O O O Hf O O O O O Hf O O O Hf O Hf O Hf Hf O Hf O O O O O Hf Hf O Hf Hf O O O Hf O Hf Hf O O Hf O O O Hf O Hf Hf O O O Ga Ga Ga Ce O O O O O Ga O O Ce Ce O O O Ce O", "tags": "0000110001101111111110100001111010101101010011010100110011100000000011001221112122121221222111111121221122212212212212111222111122122112212221111111111111111111111111", "positions_angstrom": [[4.75, 7.036, 8.654], [2.42, 5.132, 5.908], [0.911, 1.338, 6.173], [9.968, 1.146, 5.404], [9.621, 0.774, 9.924], [7.482, 5.801, 9.313], [4.015, 5.354, 6.286], [6.361, 6.863, 8.864], [9.177, 10.267, 5.837], [2.299, 8.602, 9.327], [4.54, 6.538, 14.722], [8.077, 5.046, 8.007], [0.506, 4.944, 12.549], [4.045, 1.3, 10.938], [2.614, 4.762, 10.366], [8.209, 0.293, 10.638], [1.987, 7.13, 11.621], [8.383, 0.996, 12.057], [4.471, 1.067, 9.395], [0.924, 6.174, 9.006], [1.327, 4.632, 9.378], [4.184, 5.686, 7.895], [5.162, 0.245, 13.406], [8.884, 2.545, 8.119], [4.571, 6.675, 5.498], [6.017, 2.934, 6.261], [1.333, 4.062, 6.502], [4.871, 6.905, 13.201], [2.525, 0.788, 11.107], [6.101, 4.191, 13.014], [4.932, 0.153, 11.749], [9.097, 10.41, 7.477], [9.885, 6.03, 12.98], [2.568, 8.235, 5.517], [4.389, 2.732, 11.597], [8.727, 3.839, 7.146], [8.791, 2.601, 13.894], [7.033, 0.965, 9.756], [7.56, 3.459, 6.056], [9.175, 7.956, 10.753], [10.188, 4.301, 6.509], [6.913, 4.897, 10.565], [1.618, 2.688, 5.667], [0.97, 7.788, 8.87], [-0.093, 8.493, 9.879], [6.965, 5.246, 12.174], [4.386, 8.223, 7.594], [8.65, 6.664, 9.98], [6.209, 0.022, 7.513], [4.272, 8.331, 12.745], [0.701, 8.116, 7.335], [10.209, 9.089, 5.317], [0.165, 3.762, 10.075], [4.931, 3.1, 13.107], [6.171, 10.5, 5.883], [0.667, 1.459, 7.773], [1.539, 1.206, 15.832], [8.649, 4.4, 16.129], [4.123, 7.007, 10.155], [5.818, 1.536, 5.422], [7.659, 10.104, 5.307], [1.819, 3.884, 8.023], [4.148, 8.184, 5.971], [5.887, 1.155, 8.623], [1.2, 8.951, 6.031], [4.926, 4.071, 5.869], [9.696, 1.158, 8.363], [5.078, 9.391, 5.382], [9.669, 7.468, 12.219], [3.112, 6.084, 11.11], [1.77, 10.483, 6.043], [5.759, 2.565, 7.832], [2.863, 9.573, 17.637], [3.46, 2.552, 22.867], [-0.54, 9.556, 21.278], [5.89, 4.304, 19.564], [5.817, 0.834, 19.672], [4.351, 9.519, 19.134], [6.126, 7.802, 21.764], [5.834, 7.775, 19.594], [3.462, 6.05, 22.866], [2.317, 0.802, 23.288], [8.231, 9.711, 17.641], [4.759, 7.8, 23.236], [0.253, 6.175, 17.492], [-0.538, 6.054, 21.278], [4.71, 9.554, 21.28], [5.815, 6.043, 17.567], [-0.493, 4.302, 23.233], [7.236, 2.552, 21.475], [7.238, 6.052, 21.473], [1.833, 4.243, 17.932], [8.188, 6.072, 17.866], [8.361, 2.288, 17.512], [3.337, 4.336, 19.388], [4.488, 6.016, 19.074], [8.49, 0.77, 19.557], [0.593, 0.706, 19.515], [7.566, 4.302, 23.286], [9.671, 6.079, 19.235], [4.707, 2.553, 21.28], [2.318, 7.803, 23.288], [0.454, 2.563, 17.747], [0.59, 7.822, 19.547], [-0.543, 2.551, 21.275], [8.711, 2.551, 22.863], [2.315, 4.303, 23.291], [3.961, 5.705, 12.43], [4.757, 4.301, 23.236], [8.714, 9.551, 22.866], [5.857, 2.531, 17.643], [8.711, 6.051, 22.863], [-0.49, 0.803, 23.235], [7.213, 4.233, 17.81], [0.875, 4.302, 21.762], [1.988, 9.553, 21.476], [1.904, 0.857, 17.827], [4.71, 6.052, 21.279], [0.26, 9.401, 17.375], [-0.255, 6.313, 14.515], [0.592, 4.405, 19.588], [7.568, 0.804, 23.29], [3.462, 9.552, 22.865], [6.125, 0.802, 21.765], [8.442, 7.76, 16.055], [9.689, 9.55, 19.2], [7.066, 7.806, 17.925], [5.761, 9.589, 17.693], [1.985, 2.553, 21.477], [1.989, 6.051, 21.476], [4.459, 2.601, 19.147], [4.758, 0.804, 23.237], [0.874, 0.801, 21.761], [1.828, 7.791, 17.727], [3.323, 7.717, 19.207], [7.237, 9.552, 21.482], [0.876, 7.802, 21.762], [3.354, 0.828, 19.34], [7.568, 7.799, 23.29], [-0.491, 7.803, 23.234], [6.124, 4.302, 21.762], [8.564, 4.184, 19.321], [7.003, 0.801, 18.097], [9.613, 2.455, 19.227], [8.52, 5.146, 12.639], [3.68, 3.288, 14.125], [1.0, 2.25, 13.454], [7.838, 0.872, 13.823], [9.315, 9.361, 16.122], [9.349, 6.124, 16.122], [-0.458, 2.618, 15.629], [6.381, 6.705, 12.584], [8.114, 9.185, 10.79], [1.356, 4.197, 15.866], [8.523, 7.889, 19.397], [6.503, 10.028, 13.943], [2.56, 1.774, 14.421], [9.094, 0.343, 15.117], [3.017, 2.595, 17.638], [-0.316, 2.958, 12.047], [2.44, 5.845, 14.937], [3.661, 0.332, 14.006], [5.805, 1.796, 13.604], [2.915, 5.934, 17.43], [2.773, 9.112, 11.352], [1.886, 7.613, 15.693]]}, "run_times": ["melt and quench of 2 cells with the learned potential PET-MAD, 64 runs (166 atoms): 2,570 to 5,156 s each on 4 vCPUs (AMD EPYC, Intel Xeon).", "r²SCAN relaxation, 128 runs (166 atoms): 388 to 4,850 s each on 16 vCPUs (AMD EPYC, Intel Xeon).", "HSE06 single point, 4 runs (166 atoms): 879 to 1,239 s each on 16 vCPUs (AMD EPYC, Intel Xeon)."]}